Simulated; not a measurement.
{"formula": "Rb2Y2Te3S", "space_group": "P3m1", "property": "orbital make-up of the electronic states", "method": {"name": "r²SCAN+rVV10, with Löwdin's projections of the states", "program": "our DFT code", "known_error": "In our tests on 61 crystals, our DFT code and VASP agreed within 0.05 eV on a centre and 1 point on a share nine times in ten, but another choice of orbitals often changes a share by 10 to 60% of itself, and typically moves a centre by 0.1 eV, or by 0.3 for an early metal's d and 0.7 for a metal's p."}, "notes": ["Our DFT code projects the states on free atoms' orbitals, made orthogonal by Löwdin's method, and our own script averages over energy, so counts and shares are approximate.", "A shell's centre is the mean energy of the middle 80% of its filled states, over all its element's atoms, and its marks are the means around their 10% and 90% points. Its count includes its share of the bonds, so a formally empty shell has one too.", "Energies are from the valence-band top, and states are counted down to −17 eV. A shell may have gaps between its marks, so its centre is a mean and needn't be a level. Weight in a distant band can pull a mark far out, and the centre too.", "The shares of the highest filled and the lowest empty state are means over any states that are degenerate with them. Those within 0.3 eV can differ, since a flatter band nearby can outweigh that state.", "The rest of the states lies in shells that aren't named, such as most elements' outer s, or in no orbital, as between the atoms. Most metals' empty p shells aren't projected on, so their neighbours' counts and shares take in part of that weight.", "The d shell of Y is wide enough to take in part of the neighbours' states, so its weight in the filled states can be too high.", "These states are calculated without spin–orbit coupling, which would split Rb 4p and Te 5p.", "The remaining notes are on the crystal's structure and ground state.", "The gap in r²SCAN+rVV10 is typically 20 to 30% too narrow, by our tests.", "With spin–orbit coupling a gap in r²SCAN+rVV10 is usually too narrow, so it needn't be nearer the real one than the gap without."], "values": {"filled_shells": {"Rb 4p": {"electrons_per_atom": 6.0, "centre_eV": -11.44, "lower_mark_eV": -11.6, "upper_mark_eV": -11.1}, "Y 4d": {"electrons_per_atom": 1.8, "centre_eV": null, "lower_mark_eV": null, "upper_mark_eV": -1.2}, "Te 5s": {"electrons_per_atom": 1.7, "centre_eV": -10.17, "lower_mark_eV": -10.9, "upper_mark_eV": -9.7}, "Te 5p": {"electrons_per_atom": 4.8, "centre_eV": -1.78, "lower_mark_eV": -3.0, "upper_mark_eV": -0.8}, "S 3p": {"electrons_per_atom": 5.0, "centre_eV": -2.72, "lower_mark_eV": -3.5, "upper_mark_eV": -1.5}}, "shares_within_0.3_eV_of_the_valence_band_top_percent": {"Te 5p": 94, "Y 4d": 4, "the rest": 2}, "shares_within_0.3_eV_of_the_conduction_band_bottom_percent": {"Y 4d": 76, "Te 5p": 6, "S 3p": 1, "the rest": 17}, "shares_of_the_highest_filled_state_percent": {"Te 5p": 98, "the rest": 2}, "shares_of_the_lowest_empty_state_percent": {"Y 4d": 76, "Te 5p": 4, "S 3p": 1, "the rest": 18}}, "structure": {"cell": {"a": 4.357, "c": 16.576}, "sites": [["Rb", "1a", 0, 0, 0], ["Rb", "1b", "1/3", "2/3", 0.4791], ["Y", "1c", "2/3", "1/3", 0.2178], ["Y", "1c", "2/3", "1/3", 0.7397], ["Te", "1a", 0, 0, 0.3254], ["Te", "1a", 0, 0, 0.6337], ["Te", "1b", "1/3", "2/3", 0.8461], ["S", "1b", "1/3", "2/3", 0.1377]], "relaxed_in": "r²SCAN+rVV10", "starting_structure": "a calculated one from the Open Quantum Materials Database"}, "ground_state": {"method": "r²SCAN+rVV10", "program": "our DFT code", "energy_above_hull_meV_per_atom": 33, "magnetic_order": "none"}, "notes_on_the_results": {"notes": ["Part of Y 4d lies far down, among the s bands, which pull its lower mark down to −9.4 eV, and can pull its centre too, which comes out at −2.79 eV, so neither is given as a value.", "The highest energy at which Rb 4p holds most of the states is −11.25 eV, and the next band begins 0.45 eV above that."]}, "run_times": {"this_property": ["Our DFT code, r²SCAN+rVV10 single point with density of states (8 atoms, 147 k-points, 900-point k-mesh for the density of states): 43 s on 16 vCPUs (Intel Xeon)."]}}